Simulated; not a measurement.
{"formula": "Mg4IrAg3", "space_group": "P4/mmm", "property": "plasma frequency and Fermi velocity", "method": {"name": "r²SCAN", "program": "The DFT code and BoltzTraP2 26.3.1", "known_error": "In our tests on 28 metals, its plasma frequencies missed the measured ones by 13% in the median and were mostly too high, most of all in the magnets Fe and FeSn, at 1.7 and 2.6 times the measured."}, "notes": ["BoltzTraP2 interpolated the bands from 363 irreducible k-points. The sums over the Fermi surface are at 300 K, without spin–orbit coupling. The plasma frequency is Drude's, unscreened. All electrons are taken to have one mean free path λ, which isn't calculated. Correlations that make electrons heavier are left out."], "structure": {"cell": {"a": 3.212, "c": 13.252}, "sites": [["Mg", "2g", 0, 0, 0.1083], ["Mg", "2g", 0, 0, 0.3702], ["Ir", "1c", 0.5, 0.5, 0], ["Ag", "1d", 0.5, 0.5, 0.5], ["Ag", "2h", 0.5, 0.5, 0.2389]], "relaxed_in": "r²SCAN", "starting_structure": "a calculated one from the Alexandria database"}, "values": {"plasma_frequency_eV": 5.98, "rms_fermi_velocity_1e5_m_per_s": 9.31, "resistivity_times_mean_free_path_1e-16_ohm_m2": 13.6, "lowest_plasma_frequency_eV": 5.32, "highest_plasma_frequency_eV": 6.29, "resistivity_times_mean_free_path_along_best_axis_1e-16_ohm_m2": 12.3, "resistivity_times_mean_free_path_along_worst_axis_1e-16_ohm_m2": 17.4}, "ground_state": {"method": "r²SCAN", "program": "dft", "energy_above_hull_meV_per_atom": 0, "magnetic_order": "none"}, "notes_on_the_results": {"notes": ["The plasma frequency is 6.29 eV in the ab plane and 5.32 along c, with a root mean square of 5.98. On their own k-mesh, these sums have 0.27 states per eV and atom at the Fermi level.", "The resistivity times λ is 12.3 × 10⁻¹⁶ Ω m² in the ab plane and 17.4 along c, with a harmonic mean of 13.6."]}, "run_times": {"this_property": ["r²SCAN single point with band energies, 2 runs (8 atoms, 288 k-points): 11 s (bands at 72 k-points) and 19 s (bands at 162 k-points) on 4 vCPUs (AMD EPYC).", "r²SCAN single point with band energies, 3 runs (8 atoms, 288 k-points): from 10 s (bands at 320 k-points) to 12 s (bands at 363 k-points) on 16 vCPUs (AMD EPYC), summing to 32 s.", "BoltzTraP2, band interpolation and Boltzmann transport, 3 runs (8 atoms): from 8 s (6 bands, 72 irreducible k-points) to 18 s (8 bands, 363 irreducible k-points) on 4 vCPUs (AMD EPYC), summing to 39 s.", "Together these used 13 vCPU-minutes."]}}